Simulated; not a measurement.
{"formula": "LaSiP3", "space_group": "P2_1/c", "property": "self-trapping of a carrier as a small polaron", "of": {"carrier": "hole"}, "method": {"name": "r²SCAN supercell at one k-point, searched from several distortions in PBEsol, with the carrier's self-interaction avoided by taking its energy from an orbital of the distorted, neutral cell and its forces from a run with a twentieth of it", "program": "VASP 6.6.1, with our DFT code for the permittivities", "known_error": "In 34 cases in oxides and halides, of which only three were free holes, it agreed with measurement on whether a carrier traps itself."}, "notes": ["A starting distortion around a single atom was calculated for P and La, and for no other element. A lower state may have been missed, since the starting structures covered two of the three sites of P.", "Only a few of the crystal's bonds and sites were distorted, so a trap elsewhere isn't ruled out."], "structure": {"cell": {"a": 4.359, "b": 12.88, "c": 7.904, "beta": 93.62}, "sites": [["La", "4e", 0.1724, 0.1876, 0.0402], ["Si", "4e", 0.4724, 0.5542, 0.82], ["P", "4e", 0.1601, 0.058, 0.4555], ["P", "4e", 0.3213, 0.7099, 0.7429], ["P", "4e", 0.3321, 0.526, 0.3986]], "relaxed_in": "r²SCAN", "starting_structure": "a calculated one from the Open Quantum Materials Database"}, "values": {"trapping_energy_eV": 0.0}, "ground_state": {"method": "r²SCAN", "program": "our DFT code", "energy_above_hull_meV_per_atom": 5, "magnetic_order": "none"}, "notes_on_the_results": {"notes": ["The supercell has 80 atoms, and its images lie 11.4 Å apart. In that cell, at one mean-value k-point, away from Γ, VASP relaxed five starting distortions with PBEsol, in which none bound the hole, and then the likeliest of them with r²SCAN. In r²SCAN, at that k-point, the undistorted cell's highest filled orbital is 74% on P and 22% on La, counting only what lies within spheres about the atoms.", "No self-trapped hole was found. From the likeliest starting structure it spread too far to count as localised in both functionals, even when the forces that it exerts on the atoms were artificially increased. So the trapping energy is given as 0. A large polaron, wider than the cell, isn't ruled out.", "The remaining notes are on the crystal's structure and ground state.", "The crystal lies 5 meV per atom above another structure of this formula, one from the Materials Project in space group Pna2_1.", "At its size, the gap in r²SCAN is typically 20 to 40% too narrow, by our tests, and can be under half the real one."]}, "run_times": {"this_property": ["Our DFT code, r²SCAN single point (20 atoms, 24 k-points): 12 s on 4 vCPUs (AMD EPYC).", "Our DFT code, r²SCAN DFPT Γ-point phonons, permittivity and Born charges with their ground state (20 atoms, 56 k-points, further k-points of its own for the field's response): 2.0 min on 16 vCPUs (AMD EPYC).", "pydefect, finite-size charge corrections, 2 runs: 3 to 5 s each on 4 vCPUs (AMD EPYC)."]}}